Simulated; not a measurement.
{"fragment": "NH", "formula": "HN", "covered_by": "SiCl*, 6 in the cell, or 5.4 a nm²", "face": "CoSi₂(111)", "about": "Part of a network of reactions for the thermal atomic layer deposition of CoSi2 on itself. The slab was cut from the crystal at rev-vdW-DF2's lattice (a = 5.349 Å), and is 10.7 Å thick, with its lowest 50% of atoms held and Si outermost. In rev-vdW-DF2 it had the lowest surface energy of 18 endings of 9 low-index faces that aren't polar, each in its smallest cell, at chemical potentials midway between those of the film's equilibria with its two neighbouring solids. In rev-vdW-DF2's tests of this slab with Cl, CO and an adatom, a finer k-mesh than the energies' moved an energy of adsorption by up to 0.02 eV (1.6%), a wider cell (where the site was the same) by 0.01 eV (1.2%), and more held layers by 0.09 eV (7.5%), where the percentages are of those energies' mean size.", "method": "Plane-wave PAW DFT in our DFT code. rev-vdW-DF2 made the structures and vibrations, from starts that learned potentials proposed, and r²SCAN+rVV10, optB88-vdW and RPBE are single points on those structures. optB88-vdW is close kin to rev-vdW-DF2, so their agreement shows little. RPBE has no dispersion, so it binds large fragments too weakly, to the slab and to each other. A star marks what is adsorbed. Energies are electronic, with no zero-point energy unless they say so. PET-MAD ran with D3 dispersion. The slab is Co36Si72, with its lowest 54 atoms held, in a cell of 1.12 nm² by 27.5 Å, with a dipole correction. Its k-mesh is 2×2 shifted for structures and 3×3 shifted for energies, which are extrapolated from a Gaussian smearing of 0.2 eV. Each energy had a search for lower electronic states. rev-vdW-DF2's also tested for a magnet, and the other methods have spin only where it found one. In a bond or a structure the slab's atoms are marked (s) and the layer's (l), and z is from the slab's highest atom under the layer alone. Atoms count as bonded within 1.22 times the sum of their covalent radii plus 0.1 Å, and hollows of different stacking aren't told apart. Wavenumbers are with the slab held still, so by the reduced mass the stretch of a bond to one of its atoms is too low, by up to about half where that atom is much the lighter. The layer is held still too, so the stretch of a heavy atom's bond to one of its light atoms can be several times too low. The layer's copies are spectators, and whatever the equation names is added to them. Every structure has that same count, which stay whole on the slab but are arranged anew, and its energy is taken against the layer alone, as its own search arranged it, which needn't be the lowest way. What is added can squeeze the spectators into the rest of a small cell, which can cost more than on a wide face at this coverage. Only a metal atom that is added, bare or in a complex, may bond to spectators, and not if one of its ligands is their like. Any other bond to one counts as another species, and so as another step. Whether such a layer would form, or last at a process's temperature, isn't tested here.", "the_layer_alone_in_rev-vdW-DF2": {"copies_by_their_bonds": {"Si to 1 Co and 2 Si": 6}, "contacts_of_bonding_length_between_copies": {"Si–Si": 6}}, "known_errors": ["Against 9 binding energies of H, O and small molecules on Ru, Rh and Ir, derived from measurements, the mean absolute error was 0.33 eV (29% of the mean size) in rev-vdW-DF2, 0.49 (43%) in r²SCAN+rVV10, 0.33 (29%) in optB88-vdW and 0.29 (25%) in RPBE. In rev-vdW-DF2, all of them were too strong. RPBE's error is mostly that of NH₃ and two alkanes, which it binds too weakly or not at all. In rev-vdW-DF2, 7 differences between them of over 0.2 eV (0.61 on average) were 25% off, and 100% had the right sign. So rev-vdW-DF2 missed our pass mark (0.2 eV and 25%, with differences under 50% off and 85% right in sign). Trends between faces are barely tested. No measured case had a halogen, a precursor or a large ligand, or was on Mo or a compound.", "That check is of clean faces. Among spectators only two values were checked, water's binding among O on Ru and CO's barrier to burning among O on Rh (with 0.44 of a layer, against the measured 0.5), and the mean absolute error was 0.18 eV (20% of the mean size) in rev-vdW-DF2, 0.33 (37%) in r²SCAN+rVV10, 0.18 (21%) in optB88-vdW and 0.27 (30%) in RPBE. These are too few for a pass.", "A lower arrangement may exist. A fragment that is no step's reactant has seldom had such a start.", "Of 161 random states and tops on covered faces, a search twice as long from another seed found one lower by over 0.1 eV for 29 (18%), by 1.12 eV at most, and only a higher one for 25. It found one for 1 of the 2 that had none.", "In 14 random cases with no spin in the narrower cells, VASP's r²SCAN+rVV10 gave the saddles' heights over their two ends within 0.008 eV of this program's on average (1.0% of their mean size), and 0.04 eV at worst."], "search": "The learned potential PET-MAD relaxed 56 starts, and then 32 changes to the lowest. Some were set aside, as it bonded to a spectator (9 starts); a spectator broke up (2 starts); a spectator rose out of contact with the slab (1 start). Another learned potential relaxed the lowest again. DFT relaxed 5 of the proposed structures.", "reaction": "NH3(g) → NH* + H2(g)", "its_energy_eV": {"covered": {"rev-vdW-DF2": 0.4, "r²SCAN+rVV10": 0.51, "optB88-vdW": 0.32, "RPBE": 0.86, "range": "0.54 eV, 103% of their mean size (0.19 eV without RPBE)", "signs": "agree"}, "clean": {"rev-vdW-DF2": 0.29, "r²SCAN+rVV10": 0.42, "optB88-vdW": 0.21, "RPBE": 0.66}}, "rise_from_the_clean_face_eV": {"rev-vdW-DF2": 0.11, "r²SCAN+rVV10": 0.09, "optB88-vdW": 0.11, "RPBE": 0.2, "range": "0.11 eV, 86% of their mean size (0.02 eV without RPBE)", "signs": "agree"}, "in_rev-vdW-DF2": {"bonded": "N to 1 Co and 2 Si", "bonded_on_the_clean_face": "N to 1 Co and 2 Si", "bonds_to_the_slab_Å": {"N1–Si(s)": [1.89, 1.9], "N1–Co(s)": [2.03]}, "own_bonds_Å": {"N1–H2": 1.03}, "bader_charge_e": -1.26, "bader_charges_e": {"N1": -1.64, "H2": 0.38}, "work_function_eV": {"the_layer_alone": 4.97, "with_it": 4.87}, "wavenumbers_cm-1": "326 369 506 746 1008 3369", "to_the_nearest_spectators_Å": ["N1–Si(l) 3.49", "N1–Si(l) 3.76", "N1–Si(l) 3.81"], "structure_Å": "N1 0.00 0.00 1.02; H2 0.01 0.63 1.83; Co(s) -0.08 0.90 -0.80; Si(s) -1.66 -0.36 0.18; Si(s) 1.63 -0.34 0.14; Si(l) -2.61 -2.26 1.52; Si(l) 1.82 -3.26 1.49; Si(l) -3.77 -0.08 1.54"}, "run_times": ["a search for a fragment's layers with the learned potential PET-MAD (144 atoms): 2,757 s on 16 vCPUs (AMD EPYC).", "anneals by molecular dynamics, and relaxations with a learned potential, and not DFT (120 atoms): 123 s on one shared H100.", "relaxations with a learned potential, and not DFT, 2 runs (120 to 122 atoms): 1 s each on one shared H100.", "rev-vdW-DF2 relaxation of a slab in our DFT code, 9 runs (120 to 122 atoms): 65 to 404 s each on 16 vCPUs (AMD EPYC, Intel Xeon).", "rev-vdW-DF2 single point on a slab in our DFT code, with a search for lower electronic states, 3 runs (120 to 122 atoms): 75 to 430 s each on 16 vCPUs (AMD EPYC, Intel Xeon).", "a search for a fragment's poses with the learned potential PET-MAD (110 atoms): 254 s on 16 vCPUs (AMD EPYC).", "a search for a fragment's poses among spectators with the learned potential PET-MAD (122 atoms): 733 s on 16 vCPUs (Intel Xeon).", "r²SCAN+rVV10 single point on a slab in our DFT code, with a search for lower electronic states, 2 runs (120 to 122 atoms): 157 to 197 s each on 16 vCPUs (AMD EPYC).", "optB88-vdW single point on a slab in our DFT code, with a search for lower electronic states, 2 runs (120 to 122 atoms): 75 to 83 s each on 16 vCPUs (AMD EPYC).", "RPBE single point on a slab in our DFT code, with a search for lower electronic states, 2 runs (120 to 122 atoms): 60 to 86 s each on 16 vCPUs (AMD EPYC, Intel Xeon).", "rev-vdW-DF2 force constants of an adsorbate by finite differences in our DFT code (122 atoms): 316 s on 16 vCPUs (Intel Xeon)."]}